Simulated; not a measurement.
{"formula": "BiCuOSe", "space_group": "P4/nmm", "property": "the elastic constants, and the bulk, shear and Young's moduli", "method": {"name": "small strains, starting from the crystal as relaxed in optB86b-vdW", "program": "VASP 6.6.1", "run_in": "optB86b-vdW", "as_run": ["VASP strained the relaxed crystal, in optB86b-vdW."], "in_general": "The cell is strained slightly along each independent direction, its atoms are relaxed, and the elastic constants are read from the stresses, in the ground state's own method and magnetic order. The moduli are Hill's means for a dense polycrystal at 0 K. They say how a perfect crystal gives at first, and nothing of when it yields or breaks. Our DFT code, VASP or ABINIT gives the forces and stresses, and our own scripts fit the constants to them. Outside our DFT code they also relax the atoms, and they correct VASP's stress for its cutoff."}, "notes": ["VASP strained the relaxed crystal, in optB86b-vdW."], "values": {"bulk_modulus_in_GPa": 83, "shear_modulus_in_GPa": 33, "Young's_modulus_in_GPa": 88}, "structure": {"origin_choice": 2, "cell": {"a": 3.929, "c": 8.993}, "sites": [["Bi", "2c", 0.25, 0.25, 0.3591], ["Cu", "2a", 0.75, 0.25, 0], ["O", "2b", 0.75, 0.25, 0.5], ["Se", "2c", 0.25, 0.25, 0.8249]], "relaxed_in": "optB86b-vdW", "starting_structure": "a calculated one from the Materials Project"}, "notes_on_the_results": {"notes": ["Elastic constants in GPa (atoms relaxed under strains of about 1%, x along a and y in the plane of a and b): C₁₁ = 146, C₁₂ = 66.0, C₁₃ = 61.1, C₃₃ = 96.2, C₄₄ = 30.3, C₆₆ = 43.1.", "A polycrystal, by Hill's mean: bulk modulus 83.0 GPa, shear modulus 33.3 GPa, Young's modulus 88.2 GPa, Poisson's ratio 0.32."]}, "run_times": {"this_calculation": ["The learned potential PET-OMat, finite-difference Hessian to precondition DFT's relaxation, 5 runs (8 atoms): 7 to 8 s each on 4 vCPUs (Intel Xeon), summing to 36 s.", "VASP, optB86b-vdW relaxation in a fixed cell for the elastic constants, 5 runs (8 atoms, 2,312 k-points): from 4.3 min (2 steps) to 38 min (3 steps) on 16 vCPUs, summing to 1.8 h.", "VASP, optB86b-vdW single point for the elastic constants (8 atoms, 2,312 k-points): 3.3 min on 16 vCPUs (Intel Xeon).", "Together these used 29 vCPU-hours."]}}